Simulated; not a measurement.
{"fragment": "CH2C", "formula": "C2H2", "face": "Ti₅Si₃(0001)", "about": "Part of a network of reactions for the thermal atomic layer deposition of Ti5Si3 on itself. The slab was cut from the crystal at rev-vdW-DF2's lattice (a = 7.444, c = 5.105 Å), and is 7.7 Å thick, with its lowest 53% of atoms held and Si and Ti outermost. In rev-vdW-DF2 it had the lowest surface energy of 13 endings of 3 low-index faces that aren't polar, each in its smallest cell, at chemical potentials midway between those of the film's equilibria with its two neighbouring solids. It's a magnet in rev-vdW-DF2, with up to 0.3 μB on an atom, and the learned potentials that proposed its structures take no spin. In rev-vdW-DF2's tests of this slab with Cl, CO and an adatom, a finer k-mesh than the energies' moved an energy of adsorption by up to 0.005 eV (0.2%), and more held layers by 0.08 eV (3.8%), where the percentages are of those energies' mean size. The moments lie in the slab's held underside, and the calculated crystal has none. They vary by a few μB a cell with the method and the k-mesh, at little cost in energy. r²SCAN+rVV10 would make the clean slab a stronger magnet, and 10 meV an atom lower than without spin, but that state isn't used.", "method": "Plane-wave PAW DFT. rev-vdW-DF2 made the structures and vibrations, from starts that learned potentials proposed, and r²SCAN+rVV10, optB88-vdW and RPBE are single points on those structures. optB88-vdW is close kin to rev-vdW-DF2, so their agreement shows little, and RPBE has no dispersion, so it binds large fragments too weakly. A star marks what is adsorbed. Each fragment is alone in its cell on a clean face, where a film that grows is crowded and rough. Energies are electronic, with no zero-point energy unless they say so. The slab is Ti54Si36, with its lowest 48 atoms held, in a cell of 1.44 nm² by 25 Å, with a dipole correction. Its k-mesh is 2×2 shifted for structures and 3×3 shifted for energies, which are extrapolated from a Gaussian smearing of 0.2 eV. Each energy had a search for lower electronic states. rev-vdW-DF2's also tested for a magnet, and the other methods have spin only where it found one. Free molecules and solids were relaxed in rev-vdW-DF2 too, in cells and meshes of their own, and each method has one cutoff for them and the slab. Atoms count as bonded within 1.22 times the sum of their covalent radii plus 0.1 Å, and hollows of different stacking aren't told apart. Wavenumbers are with the slab held still, so by the reduced mass the stretch of a bond to one of its atoms is too low, by up to about half where that atom is much the lighter.", "search": "The learned potential PET-MAD relaxed 40 starts, which were made by docking it at random sites. It then tried 16 changes to the lowest. Another learned potential relaxed 96 more starts. DFT relaxed 5 of the proposed structures. Its state came from none of those searches' starts, but from a second search or a saddle's descent.", "known_errors": ["Against 9 binding energies of H, O and small molecules on Ru, Rh and Ir, derived from measurements, the mean absolute error was 0.33 eV (29% of the mean size) in rev-vdW-DF2, 0.49 (43%) in r²SCAN+rVV10, 0.33 (29%) in optB88-vdW and 0.29 (25%) in RPBE. In rev-vdW-DF2, all of them were too strong. RPBE's error is mostly that of NH₃ and two alkanes, which it binds too weakly or not at all. In rev-vdW-DF2, 7 differences between them of over 0.2 eV (0.61 on average) were 25% off, and 100% had the right sign. So rev-vdW-DF2 missed our pass mark (0.2 eV and 25%, with differences under 50% off and 85% right in sign). Trends between faces are barely tested. No measured case had a halogen, a precursor or a large ligand, or was on Mo or a compound.", "A random 75 early fragments were searched again, about three times as hard and from another seed. In rev-vdW-DF2 that found a state over 0.1 eV lower (3% of a mean formation energy) in 6 of them, by at most 0.8 eV. The larger ones among them had had about 50 to 65 starts on PET-MAD, where later ones have 112."], "formation_energy_eV": {"reaction": "2 CH4(g) → CH2C* + 3 H2(g)", "rev-vdW-DF2": 1.05, "r²SCAN+rVV10": 1.3, "optB88-vdW": 1.2, "RPBE": 2.45, "range": "1.40 eV, 93% of their mean size (0.25 eV without RPBE)", "signs": "agree"}, "in_rev-vdW-DF2": {"bonded": "C to 6 Ti; C to 3 Ti; H to 1 Ti (×2)", "bonds_to_the_slab_Å": {"C1–Ti(s)": [2.14, 2.14, 2.15, 2.34, 2.34, 2.41], "C2–Ti(s)": [2.08, 2.22, 2.22], "H3–Ti(s)": [1.99], "H4–Ti(s)": [1.99]}, "own_bonds_Å": {"C1–C2": 1.54, "C2–H3": 1.13, "C2–H4": 1.13}, "bader_charge_e": "not given, as its basins were doubtful", "work_function_eV": {"clean": 4.54, "with_it": 4.35}, "d_band_centre_of_the_bonded_atoms_when_clean_eV": 1.0, "moment_of_the_cell_μB": {"clean": 2.07, "with_it": 2.2}, "largest_move_of_a_slab_atom_Å": 0.28, "wavenumbers_cm-1": "312 350 418 478 519 552 619 798 1003 1396 2619 2639", "poses_and_their_eV_above_it_on_the_structures_mesh": [["C to 6 Ti; C to 3 Ti; H to 1 Ti (×2)", 0.0], ["C to 3 Ti; C to 2 Ti; H to 1 Ti", 0.22], ["C to 1 Si and 3 Ti; C to 2 Ti", 0.23]], "structure_Å": "C1 0.00 0.00 -0.96; C2 -0.09 0.06 0.59; H3 -0.46 -0.79 1.24; H4 0.45 0.80 1.24; Ti(s) -1.50 -0.92 -2.51; Ti(s) 1.59 -0.92 -2.52; Ti(s) 0.05 1.75 -2.51; Ti(s) 0.18 -2.00 -0.21; Ti(s) -1.75 1.01 -0.23; Ti(s) 1.82 0.84 -0.21"}, "doubts": ["Some of these results are doubtful; see the notes after them."], "notes_on_the_results": {"doubts": ["It has no spin in r²SCAN+rVV10, which would make the slab a stronger magnet. Its energy includes rev-vdW-DF2's change with spin less the clean slab's, of -0.01 eV.", "It had the program's warning on its electronic state: changed order, unconfirmed state.", "It has an atom of C sunk below the slab's outer ones, and lies 0.22 eV in rev-vdW-DF2 under its lowest pose without that. Sites under a face weren't sought, so another face's or fragment's may have been missed."]}, "run_times": ["a search for a fragment's poses with the learned potential PET-MAD (94 atoms): 262 s on 16 vCPUs (Intel Xeon).", "relaxations with a learned potential, and not DFT (94 atoms): 5 s on one shared H100.", "rev-vdW-DF2 relaxation of a slab, 6 runs (90 to 94 atoms): 360 to 1,299 s each on 16 vCPUs (AMD EPYC, Intel Xeon).", "rev-vdW-DF2 single point on a slab, with a search for lower electronic states, 5 runs (90 to 94 atoms): 38 to 9,352 s each on 16 vCPUs (AMD EPYC, Intel Xeon).", "r²SCAN+rVV10 single point on a slab, with a search for lower electronic states, 2 runs (90 to 94 atoms): 334 to 348 s each on 16 vCPUs (AMD EPYC, Intel Xeon).", "optB88-vdW single point on a slab, with a search for lower electronic states, 2 runs (90 to 94 atoms): 889 to 1,923 s each on 16 vCPUs (AMD EPYC).", "RPBE single point on a slab, with a search for lower electronic states, 2 runs (90 to 94 atoms): 1,175 to 2,367 s each on 16 vCPUs (AMD EPYC).", "rev-vdW-DF2 force constants of an adsorbate by finite differences in the DFT code (94 atoms): 2,664 s on 16 vCPUs (Intel Xeon)."]}